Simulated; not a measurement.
{"formula": "CuPdP2O7", "space_group": "C2", "property": "altermagnetism and spin splitting", "method": {"name": "r²SCAN+U (U = 3 eV on Cu)", "program": "dft", "known_error": "Its classing of a given order agreed with a second analysis for all 137 antiferromagnets in our tests, so it is as sure as the calculated order and structure."}, "notes": ["These values belong to the calculated collinear order, which may well not be the real one, and another order would have others.", "In the calculated order, spins are opposed in all of the Cu–Cu pairs at 4.67 Å and in none at 5.53 Å. The real crystal's pattern can be another.", "The remaining notes are on the crystal's structure and ground state.", "In our tests on ten oxides and oxychlorides of divalent Cu, the gap in r²SCAN with a U missed measured ones by 0.4 eV on average, and was from 1.0 too narrow to 0.4 too wide.", "r²SCAN+U can choose the wrong magnetic order, or give one to a crystal that really has none.", "Where Cu is beyond divalent, the gap and the moments can be false: r²SCAN with a U gave both to LaCuO₃, whose films are paramagnetic metals (Wang et al., arXiv:2504.07369, 2025)."], "caution": "The crystal's structure or ground state is in some doubt; see the notes after the results.", "structure": {"cell": {"a": 7.323, "b": 8.294, "c": 4.667, "beta": 111.88}, "sites": [["Cu", "2a", 0, 0, 0], ["Pd", "2a", 0, 0.3756, 0], ["P", "4c", 0.1834, 0.6813, 0.4181], ["O", "2b", 0, 0.6311, 0.5], ["O", "4c", 0.1396, 0.1819, 0.2677], ["O", "4c", 0.162, 0.8459, 0.2792], ["O", "4c", 0.2035, 0.546, 0.2124]], "relaxed_in": "r²SCAN+U (U = 3 eV on Cu)", "starting_structure": "a calculated one from the Open Quantum Materials Database"}, "values": {"is_altermagnet": false, "largest_spin_moment_within_a_sphere_μB": 0.77}, "ground_state": {"method": "r²SCAN+U", "program": "dft", "energy_above_hull_meV_per_atom": 36, "magnetic_order": "antiferromagnetic"}, "notes_on_the_results": {"notes": ["It isn't an altermagnet, since a translation takes one spin's atoms to the other's, which makes the two spins' bands the same at every k-point. None of the orders that were searched is one.", "The remaining notes are on the crystal's structure and ground state.", "The crystal's relaxation moved far from the starting structure.", "The crystal lies 36 meV per atom above another structure of this formula, one built by analogy with a form of HgPdP₂O₇, in space group C2/c."]}}